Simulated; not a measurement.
{"formula": "Na2TiGeO5", "space_group": "P4/nmm", "property": "dielectric response", "method": {"name": "r²SCAN perturbation theory, at 0 K", "program": "dft", "known_error": "In our tests against measurements, in r²SCAN, electronic permittivities under 5, in transition metals' compounds, were typically 10% off (4 crystals), and static ones under 20 were 4% off (85, mostly measured at room temperature)."}, "notes": ["The indices and the reflectance, at normal incidence, hold well below the gap and above the vibrations, and the polarisability is by Clausius and Mossotti's relation. A single permittivity is a mean over directions, and the single index and the reflectance follow from the mean electronic permittivity. The principal indices are listed lowest first, and the birefringence is their spread.", "Tensors have x along a and y in the plane of a and b, and a Born tensor is that of the atom at its site's listed position, with a row for each direction of the field. An element's sites are numbered in the structure's order.", "The listed frequencies are harmonic, at Γ and transverse, with each degenerate set given once. Stability away from Γ wasn't calculated.", "The remaining notes are on the crystal's structure and ground state.", "In a wide-gap oxide of Ti, V, Nb, Ta, Mo or W, the gap in r²SCAN is typically 0 to 15% below the measured edge of absorption, by our tests."], "structure": {"origin_choice": 2, "cell": {"a": 6.643, "c": 5.139}, "sites": [["Na", "4d", 0, 0, 0], ["Ti", "2c", 0.25, 0.25, 0.4272], ["Ge", "2b", 0.75, 0.25, 0.5], ["O", "2c", 0.25, 0.25, 0.7591], ["O", "8i", 0.25, 0.534, 0.3047]], "relaxed_in": "r²SCAN", "starting_structure": "a measured one from the Crystallography Open Database"}, "values": {"static_permittivity": 10.7, "electronic_permittivity": 3.16, "ionic_permittivity": 7.52, "refractive_index": 1.78, "principal_refractive_indices": [1.672, 1.827, 1.827], "birefringence": 0.155, "reflectance_below_the_gap": 0.078, "electronic_polarisability_Å3_per_formula_unit": 11.3, "static_permittivity_tensor": [[12.9, 0, 0], [0, 12.9, 0], [0, 0, 6.22]], "electronic_permittivity_tensor": [[3.34, 0, 0], [0, 3.34, 0], [0, 0, 2.8]], "born_charges_e": [{"site": "Na", "mean": 1.1, "tensor": [[0.97, 0.06, 0.02], [0.06, 0.97, 0.02], [-0.04, -0.04, 1.36]]}, {"site": "Ti", "mean": 3.93, "tensor": [[4.55, 0, 0], [0, 4.55, 0], [0, 0, 2.69]]}, {"site": "Ge", "mean": 3.32, "tensor": [[4.0, 0, 0], [0, 4.0, 0], [0, 0, 1.96]]}, {"site": "O1", "mean": -1.52, "tensor": [[-1.02, 0, 0], [0, -1.02, 0], [0, 0, -2.51]]}, {"site": "O2", "mean": -1.98, "tensor": [[-1.35, 0, 0], [0, -3.39, 0.01], [0, -0.02, -1.21]]}], "infrared_active_frequencies_cm-1": [84, 149, 183, 218, 251, 262, 327, 343, 349, 420, 521, 729, 806, 868], "permittivity_that_each_adds": [2.3, 0.72, 0.19, 0.12, 0.0, 0.23, 0.15, 0.33, 2.37, 0.28, 0.14, 0.55, 0.01, 0.11], "other_optical_frequencies_cm-1": [47, 134, 148, 148, 191, 198, 207, 249, 253, 255, 322, 386, 397, 425, 443, 451, 461, 506, 686, 730, 793, 820, 850], "highest_polar_longitudinal_frequency_cm-1": 927}, "ground_state": {"method": "r²SCAN", "program": "dft", "energy_above_hull_meV_per_atom": 0, "magnetic_order": "none"}, "notes_on_the_results": {"notes": ["Of the 7.52 that the ions add to the mean permittivity, 2.37 comes from the vibration at 349 cm⁻¹ (kinetic energy 63% O and 28% Na), 2.30 from that at 84 cm⁻¹ (84% Na and 12% O) and 0.72 from that at 149 cm⁻¹ (88% Na). The polar vibrations' mean frequency, weighted by what each adds and taken over inverse squares, is 137 cm⁻¹.", "The lowest optical vibration's kinetic energy is 100% Na, and the highest one's 79% O and 16% Ti.", "The structure's symmetry forbids piezoelectricity."]}, "run_times": {"this_property": ["r²SCAN DFPT Γ-point phonons, permittivity and Born charges with their ground state (18 atoms, 48 k-points, further k-points of its own for the field's response): 1.7 min on 4 vCPUs (Intel Xeon)."]}}